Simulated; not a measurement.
{"formula": "PdAu6Al2", "space_group": "C2/m", "property": "Mössbauer parameters", "of": {"nucleus": "197Au"}, "method": {"name": "r²SCAN", "program": "dft", "known_error": "Those of linear gold(I) were 11 to 38% too small, and those of square-planar gold(III) up to 1.9 mm/s off, most of all where the measured one is near zero."}, "notes": ["Spin–orbit coupling is left out, which can move the gradients at and beside Au. In our tests it moved some heavy elements' by next to nothing, and Bi's in Bi₂Se₃ by over half.", "The line was fitted to shifts from −1.47 to +2.45 mm/s, so one outside that range may be further off."], "caution": "The crystal's structure or ground state is in some doubt; see the notes after the results.", "structure": {"cell": {"a": 12.209, "b": 3.874, "c": 9.211, "beta": 136}, "sites": [["Pd", "2a", 0, 0, 0], ["Au", "4i", 0.0516, 0, 0.3571], ["Au", "4i", 0.3367, 0, 0.3311], ["Au", "4i", 0.3373, 0, 0.0085], ["Al", "4i", 0.3432, 0, 0.7158]], "relaxed_in": "r²SCAN", "starting_structure": "a calculated one from the Alexandria database"}, "values": {"sites": {"Au1": {"isomer_shift_mm_per_s": null, "quadrupole_splitting_mm_per_s": -1.65, "Vzz_1e21_V_per_m2": -14.4, "asymmetry": 0.71, "Vzz_axis": "at 44° to its shortest bond (to Al)"}, "Au2": {"isomer_shift_mm_per_s": null, "quadrupole_splitting_mm_per_s": -1.48, "Vzz_1e21_V_per_m2": -13.9, "asymmetry": 0.11, "Vzz_axis": "at 73° to its shortest bond (to Al)"}, "Au3": {"isomer_shift_mm_per_s": null, "quadrupole_splitting_mm_per_s": 0.92, "Vzz_1e21_V_per_m2": 8.48, "asymmetry": 0.38, "Vzz_axis": "at 39° to its shortest bond (to Al)"}}}, "ground_state": {"method": "r²SCAN", "program": "dft", "energy_above_hull_meV_per_atom": 26, "magnetic_order": "none"}, "notes_on_the_results": {"notes": ["The parameters are for atoms at rest. Velocities are for the γ ray of 77.3 keV. The splitting has the sign of eQVzz, for the ground level's tabulated quadrupole moment Q of +547 mb (Stone, IAEA, INDC(NDS)-0833, 2021). A site's number counts its element's sites in the structure's order.", "At Au1 the isomer shift comes out as +2.62 mm/s.", "At Au2 the isomer shift comes out as +0.92 mm/s.", "At Au3 the isomer shift comes out as +0.60 mm/s.", "By Löwdin's projections in the DFT code, Au1's d orbitals hold 9.67 electrons, and dxy + dx²−y² − (dxz + dyz)/2 − dz² is −0.01, with z along the axis of Vzz; Au2's d orbitals hold 9.71 electrons, and dxy + dx²−y² − (dxz + dyz)/2 − dz² is 0.00, with z along the axis of Vzz; Au3's d orbitals hold 9.71 electrons, and dxy + dx²−y² − (dxz + dyz)/2 − dz² is −0.01, with z along the axis of Vzz. These counts move charge from anions to cations, so they compare only between sites with like neighbours, and to about 0.03 electron. A positive imbalance makes Vzz more positive, but uneven p orbitals, which aren't counted, often outweigh it.", "The isomer shift is against a source in Pt, from the density at the nucleus by a straight line that is fitted to the measured shifts of 12 sites. It misses those by nearly a fifth of their range, so the shift isn't given as a value.", "The remaining notes are on the crystal's structure and ground state.", "The crystal's relaxation moved far from the starting structure."]}, "run_times": {"this_property": ["r²SCAN single point with electric field gradients (9 atoms, 2,700 k-points): 47 s on 16 vCPUs (Intel Xeon).", "r²SCAN single point with electric field gradients on a coarser k-mesh as a check (9 atoms, 1,280 k-points): 2.8 min on 4 vCPUs (Intel Xeon).", "r²SCAN single point (9 atoms, 648 k-points): 15 s on 16 vCPUs (AMD EPYC).", "Together these used 28 vCPU-minutes."]}}